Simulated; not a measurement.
{"material": "amorphous Ge₂₅As₁₄Se₆₁", "nominal_atomic_percent": {"As": 14.0, "Ge": 25.0, "Se": 61.0}, "how_its_cells_were_made": "A learned potential (a NEP) cooled 6 melts of about 100 atoms (starting temperature 1200 K) at 0.7 K/ps, under 0.3 GPa, and another, PET-MAD, annealed them. VASP, in r²SCAN+rVV10 without spin, then relaxed each glass's atoms and volume at 0 K. The melts were cooled under a load, which was chosen to bring six trial glasses near their measured densities. So fast a quench leaves more disorder than a real glass has, and the composition may really crystallise or unmix.", "cell": "Number 6 of 6. One cell's values scatter about the glass's.", "atoms_in_the_cell": {"As": 14, "Ge": 25, "Se": 61}, "structure": {"method": "A learned potential's quench, last relaxed in r²SCAN+rVV10 by our DFT code.", "cubic_cell_side_angstrom": 14.454, "positions_angstrom": {"As": [[2.21, 11.1, 1.83], [6.79, 8.76, 4.92], [2.75, 14.08, 14.45], [9.29, 2.11, 1.2], [3.86, 7.22, 10.82], [6.9, 13.71, 10.34], [13.54, 12.18, 8.88], [0.94, 4.04, 1.87], [6.18, 3.16, 8.28], [11.81, 8.73, 10.85], [14.43, 7.38, 6.24], [0.4, 4.19, 9.06], [7.83, 4.97, 5.36], [2.84, 4.26, 9.69]], "Ge": [[3.28, 2.9, 4.47], [7.07, 2.72, 10.45], [11.38, 6.53, 8.38], [7.16, 13.63, 7.13], [1.71, 11.05, 6.81], [3.23, 9.98, 12.79], [4.76, 12.62, 14.37], [5.9, 1.34, 13.88], [8.92, 9.61, 12.68], [6.42, 8.3, 13.76], [8.05, 7.21, 2.3], [12.07, 14.42, 0.53], [0.04, 7.03, 2.48], [11.69, 8.52, 0.61], [11.8, 13.48, 2.82], [12.76, 11.01, 5.64], [5.77, 1.4, 3.04], [10.14, 13.9, 5.25], [0.19, 0.55, 9.92], [5.39, 5.29, 4.92], [12.27, 3.32, 13.74], [11.96, 11.4, 12.95], [14.02, 3.51, 11.29], [8.58, 5.46, 9.31], [4.78, 11.11, 6.34]], "Se": [[2.9, 5.3, 11.89], [5.08, 7.43, 3.92], [1.79, 13.45, 2.1], [1.07, 2.56, 3.81], [5.12, 1.86, 11.72], [1.09, 12.8, 10.12], [13.22, 11.7, 3.32], [11.13, 10.83, 0.63], [8.59, 0.89, 6.31], [8.5, 7.23, 5.64], [7.45, 3.01, 14.37], [3.99, 1.57, 0.93], [2.2, 6.09, 2.31], [7.17, 6.29, 0.15], [13.54, 1.82, 0.68], [14.45, 12.78, 6.61], [4.31, 0.85, 4.93], [10.4, 4.37, 8.16], [5.87, 9.18, 7.12], [13.1, 6.88, 10.05], [4.86, 11.57, 12.24], [6.86, 13.7, 14.41], [0.68, 9.15, 7.81], [14.32, 8.66, 4.21], [8.01, 12.18, 8.78], [9.97, 11.42, 11.56], [3.44, 4.56, 6.14], [13.16, 13.39, 13.15], [10.49, 4.15, 0.59], [6.45, 5.59, 8.36], [8.23, 4.54, 11.47], [8.63, 0.91, 10.56], [13.94, 4.95, 13.19], [3.09, 6.46, 8.67], [4.07, 8.13, 14.04], [11.96, 0.77, 4.45], [13.26, 5.03, 2.5], [10.72, 7.36, 2.31], [13.57, 9.95, 11.97], [10.6, 7.77, 12.9], [14.06, 8.3, 0.49], [10.04, 0.57, 13.95], [0.45, 2.02, 8.04], [6.32, 12.53, 5.2], [11.79, 2.69, 11.49], [1.58, 11.28, 13.93], [8.22, 4.79, 3.01], [3.46, 12.02, 8.09], [4.89, 3.89, 2.93], [10.78, 12.08, 6.63], [0.96, 1.64, 11.85], [5.54, 0.21, 8.53], [12.41, 14.2, 9.51], [4.64, 11.14, 1.76], [9.49, 12.97, 3.14], [12.03, 7.47, 6.3], [2.23, 9.02, 10.89], [7.13, 8.64, 11.48], [7.83, 10.01, 0.29], [2.96, 10.53, 4.87], [9.5, 7.7, 9.27]]}}, "density": {"method": "The volume that VASP's r²SCAN+rVV10 gave after the learned potential's quench.", "known_error": "It was about 4% under the measured density in 32 chalcogenide glasses and films.", "g_per_cm3": 4.22}, "thermal_conductivity": {"method": "Calculated by the harmonic theory of Allen and Feldman, in r²SCAN+rVV10 without spin, by our plane-wave PAW DFT code. That relaxed the cell's atoms again at its volume, to 0.003 eV/Å, and found its force constants by perturbation theory, at 300 eV and Γ. They were interpolated to 4×4×4 wavevectors, with the long-ranged forces of the Born charges. A mode's diffusivity sums its couplings to the others by the heat flux, and we gave that sum's delta function a Gaussian's standard deviation of 0.42 meV, which is four spacings of the lower half of the modes. The modes have Bose–Einstein statistics, and the structure is frozen at every temperature. Anharmonicity, the long free paths of sound waves, any electrons' heat and a film's interfaces are left out.", "known_error": "It usually reads low, and it failed its check on changes. For about 35 chalcogenide glasses and films at room temperature, it gave a median of about 0.75 of the measured value, and 0.6 to 1.15 for eight in ten. Most bulk selenides read about 0.7, as did Ge₂Sb₂Te₅, the best-measured film, while one laboratory's films and two Te-rich glasses mostly read high. It followed the changes among bulk Ge–Ga–Se glasses, but among like tellurides it did worse than assuming none. Other temperatures are unchecked, and many such glasses soften or crystallise below 600 K.", "at_300_k_w_per_m_k": 0.132, "along_x_y_and_z_at_300_k_w_per_m_k": [0.129, 0.137, 0.13], "by_temperature_w_per_m_k": {"100 K": 0.116, "150 K": 0.125, "200 K": 0.129, "250 K": 0.131, "300 K": 0.132, "400 K": 0.133, "500 K": 0.134, "600 K": 0.134}}, "dielectric_response": {"method": "Perturbation theory in r²SCAN+rVV10 by our DFT code, on one shifted k-point, with the ions' part from the harmonic modes at Γ. One soft mode can dominate that part in a cell.", "known_error": "These weren't checked against measurements, and defect levels in a quenched cell's gap can inflate them. In 99 chalcogenide cells the electronic constant was a median 6% above that of a method in VASP, and the static one 9%. In this cell, the program warned that the k-points may be too few for this response.", "electronic_dielectric_constant": 7.04, "static_dielectric_constant": 10.0, "mean_born_charges_e": {"As": 1.41, "Ge": 2.26, "Se": -1.25}}, "run_times": ["r²SCAN+rVV10 relaxation, perturbation theory with a field and Allen–Feldman sums in our DFT code (100 atoms): 1,132 s on 16 vCPUs (AMD EPYC)."]}